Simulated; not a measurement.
{"formula": "C15H14FNO2", "space_group": "C2", "property": "Bader charges", "method": {"name": "r²SCAN+rVV10, with Bader's analysis of the density", "program": "our DFT code", "known_error": "In our tests on over 100 crystals, our DFT code's and VASP's mean charges of an element differed by 0.01 e in the median, and by about 0.3 e at most, in perchlorates, where our DFT code's match a calculation with all the electrons."}, "notes": ["Sites are numbered by element in the order of the structure's list, and are given only where an element's atoms differ by 0.05 e or more.", "A Bader charge is not an oxidation state: in a salt it's usually smaller, and in an alloy it also counts how the atoms share the space.", "Our own script averages the atoms' charges, and gives any maximum of the density on a bond between two like atoms of a non-metal or metalloid to those atoms.", "The remaining notes are on the crystal's structure and ground state.", "In a crystal of molecules, the gap in r²SCAN+rVV10 was typically 35 to 45% narrower than by G₀W₀ in our tests."], "structure": {"cell": {"a": 19.687, "b": 5.386, "c": 12.637, "beta": 116.29}, "sites": [["C", "4c", 0.017, 0, 0.2757], ["C", "4c", 0.04, 0.049, 0.3959], ["C", "4c", 0.0342, 0.1669, 0.8138], ["C", "4c", 0.0454, 0.7906, 0.2415], ["C", "4c", 0.0902, 0.8917, 0.4807], ["C", "4c", 0.1009, 0.6426, 0.3292], ["C", "4c", 0.1119, 0.2903, 0.0093], ["C", "4c", 0.1212, 0.6901, 0.4474], ["C", "4c", 0.1793, 0.4669, 0.7464], ["C", "4c", 0.1771, 0.6852, 0.8023], ["C", "4c", 0.1858, 0.1688, 0.0907], ["C", "4c", 0.1863, 0.9437, 0.146], ["C", "4c", 0.193, 0.3282, 0.3755], ["C", "4c", 0.2461, 0.3415, 0.7716], ["C", "4c", 0.2545, 0.2845, 0.1152], ["H", "4c", 0.0163, 0.8622, 0.919], ["H", "4c", 0.0178, 0.2116, 0.4204], ["H", "4c", 0.0486, 0.3407, 0.7836], ["H", "4c", 0.084, 0.3593, 0.0621], ["H", "4c", 0.1064, 0.9249, 0.5733], ["H", "4c", 0.1226, 0.4515, 0.9657], ["H", "4c", 0.1233, 0.775, 0.7814], ["H", "4c", 0.1335, 0.849, 0.1263], ["H", "4c", 0.1611, 0.5695, 0.5146], ["H", "4c", 0.1751, 0.2163, 0.4309], ["H", "4c", 0.2137, 0.2075, 0.3274], ["H", "4c", 0.2378, 0.4563, 0.431], ["H", "4c", 0.2451, 0.1687, 0.7271], ["H", "4c", 0.2549, 0.4557, 0.0703], ["O", "4c", 0.0226, 0.7305, 0.1281], ["O", "4c", 0.1306, 0.4597, 0.2885], ["N", "4c", 0.0613, 0.1147, 0.9239], ["F", "4c", 0.1136, 0.3713, 0.6635]], "relaxed_in": "r²SCAN+rVV10", "starting_structure": "a measured one from the Crystallography Open Database"}, "values": {"mean_charges_e": {"C": 0.19, "H": 0.1, "O": -1.18, "N": -1.28, "F": -0.7}, "charges_of_unlike_sites_e": {"C1": -0.01, "C2": -0.03, "C3": 0.71, "C4": 0.61, "C5": -0.02, "C6": 0.53, "C7": 0.37, "C8": -0.03, "C9": 0.43, "C10": -0.02, "C11": -0.01, "C12": -0.04, "C13": 0.45, "C14": -0.01, "C15": -0.04, "H1": 0.63, "H2": 0.07, "H3": 0.07, "H4": 0.09, "H5": 0.05, "H6": 0.02, "H7": 0.08, "H8": 0.1, "H9": 0.05, "H10": 0.04, "H11": 0.06, "H12": 0.02, "H13": 0.08, "H14": 0.07, "O1": -1.2, "O2": -1.15}, "mean_basin_volumes_Å3": {"C": 10.1, "H": 6.1, "O": 14.7, "N": 15.2, "F": 15.8}}, "ground_state": {"method": "r²SCAN+rVV10", "program": "our DFT code", "energy_above_hull_meV_per_atom": 245, "magnetic_order": "none"}, "notes_on_the_results": {"notes": ["The remaining notes are on the crystal's structure and ground state.", "Its volume ends 8% smaller than in the measured structure from which it began. The calculation leaves out thermal and zero-point expansion."]}, "run_times": {"this_property": ["Our DFT code, r²SCAN+rVV10 single point with Bader charges (66 atoms, 81 k-points): 42 s on 16 vCPUs (AMD EPYC)."]}}